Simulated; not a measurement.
{"formula": "MgFeSiO4", "space_group": "Pnma", "property": "effective masses", "method": {"name": "r²SCAN+U without spin–orbit coupling or phonons, as the bare bands' conductivity masses, averaged over each edge's carriers at 300 K", "program": "The DFT code and BoltzTraP2 26.3.1"}, "notes": ["A carrier's mass is the harmonic mean over directions.", "The distance to the next band is the least at one k-point, among the states within 0.1 eV of the edge.", "The moments are held in their order, which a real crystal may have lost at 300 K. Another order, even of nearly the same energy, can halve or double a heavy mass.", "Values are capped at 50 mₑ. A heavier mass is only rough, and the interpolation's noise can make it far too light.", "These masses can depend strongly on the U, and with the same U two codes differed by a quarter in one of our tests. Real carriers in such a crystal may hop as small polarons, which are left out.", "The remaining notes are on the crystal's structure and ground state.", "In our tests on oxides, the gap in r²SCAN with a U missed measured ones by 0.5 eV on average, and was about as often too wide as too narrow.", "r²SCAN+U can choose the wrong magnetic order, or give one to a crystal that really has none."], "caution": "Some of these results are doubtful; see the notes after them.", "structure": {"cell": {"a": 10.32, "b": 5.982, "c": 4.832}, "sites": [["Mg", "4c", 0.2226, 0.25, 0.4939], ["Fe", "4a", 0, 0, 0], ["Si", "4c", 0.4017, 0.25, 0.9301], ["O", "4c", 0.0498, 0.25, 0.7014], ["O", "4c", 0.4024, 0.25, 0.2672], ["O", "8d", 0.1676, 0.5342, 0.285]], "relaxed_in": "r²SCAN+U (U = 2.5 eV on Fe)", "starting_structure": "a calculated one from the Materials Project"}, "values": {"electron_mass_mₑ": 12, "electron_masses_by_direction_mₑ": {"along c": 6.4, "along a": 17, "along b": 28}, "electron_density_of_states_mass_mₑ": 4.5, "effective_density_of_conduction_states_at_300_K_per_cm3": 2.4e+20, "conduction_bottom_at": "Γ", "distance_to_the_next_conduction_band_of_its_spin_eV": 0.0, "hole_mass_mₑ": 46, "hole_masses_by_direction_mₑ": {"along c": 25, "along a": 45, "along b": "over 50"}, "hole_density_of_states_mass_mₑ": 24, "effective_density_of_valence_states_at_300_K_per_cm3": 2.9e+21, "valence_top_at": "Γ", "distance_to_the_next_valence_band_of_its_spin_eV": 0.0}, "ground_state": {"method": "r²SCAN+U", "program": "dft", "energy_above_hull_meV_per_atom": 2, "magnetic_order": "antiferromagnetic"}, "notes_on_the_results": {"notes": ["Holes, whose edge lies at Γ: 24.9 mₑ along c, 44.6 along a and 360 along b, with a harmonic mean of 45.9. Their density-of-states mass, with all bands and valleys, is 23.7 mₑ. At the edge's own wavevector, the next band of its spin lies 0.03 eV lower. Among the states within 0.1 eV of the edge, that vertical distance falls to zero."], "on_the_method": {"known_error": "We have no test on magnets or on bands as narrow as its electrons' and holes', whose masses depend strongly on the functional and the U, and whose real carriers often hop as small polarons."}}, "run_times": {"this_property": ["r²SCAN+U single point with band energies, 6 runs (28 atoms, 140 k-points, spin-polarised): from 17 s (bands at 1 k-point) to 99 s (bands at 320 k-points) on 16 vCPUs (AMD EPYC), summing to 4.4 min.", "BoltzTraP2, band interpolation and Boltzmann transport (28 atoms, 14 bands, 198 irreducible k-points): 6 s on 4 vCPUs (AMD EPYC).", "Together these used 71 vCPU-minutes."]}}